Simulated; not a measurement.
{"material": "amorphous Ge₀.₉Ta₀.₁O₂.₀₅ on GaN", "family": "amorphous insulators on GaN and silicon carbide", "design": {"channel": "GaN", "host": "Ge", "guest": "Ta", "share": 0.1, "nitrogen": 0}, "what": "one periodic stack of amorphous Ge₀.₉Ta₀.₁O₂.₀₅ and GaN(0001), with two interfaces", "formula": "Ga120Ta4Ge35H18N120O89", "method": "Quenched from the melt with the learned potential PET-MAD, and partly relaxed in r²SCAN with the channel's inner planes held. The barriers use this stack's line-up, HSE06 edges for the channel, and dielectric-dependent PBE0 edges for the vibrating glass. The channel is two mirrored halves, whose backs are capped with hydrogen and face each other across a gap.", "check_against_measurements": {"summary": "Barriers for holes were compared with 18 photoemission values from three groups, mostly of simple oxides on GaN. A change of insulator within one group's values was 0.63 eV off, against 1.03 eV for predicting no change, but among the metal oxides alone it was hardly better than predicting no change. Barriers for electrons failed the same check (1.6 eV off, no better than no change), and oxynitrides, the interface's own dipole and the other properties are unchecked.", "properties": {"barrier for holes": {"bar": "missed, with an error in a change of 0.63 eV, where 0.5 was allowed and predicting no change gives 1.03", "least_change_taken_as_resolved": "0.65 eV"}}, "failed": {"barrier for electrons": "an error in a change of 1.63 eV, against a bar of 0.50 and 1.60 for predicting no change"}}, "known_limit": "Against 12 measured cases on GaN and SiC, ten of this method's conduction edges were within about 0.8 eV, as often high as low. MgO's was about 3 eV too low, and that of an oxide of Al and Ti 1.5 eV too high. So a change in the barrier for electrons between insulators was no better than predicting none.", "caveats": ["By our own rule, a cell is partly crystallised if its cations' strongest Bragg peak is over half a perfect crystal's. Glassy ones have 0.15 to 0.4 of it, and some lie between.", "The hybrid's gaps of these glasses can miss those of real films by about 2 eV either way. Silica's is 9.9 eV against a measured 8.9 (Afanas'ev and Stesmans, 2000), and MgO's barriers on GaN are 2.3 eV for holes and 0.1 for electrons, against a measured 1.2 and 2.8 (Supardan and colleagues, 2019)."], "quench_ps": 14.1, "partly_crystallised": false, "strongest_bragg_peak_of_the_cations": 0.228, "barriers_ev": {"electrons": 1.771, "holes": 1.71}, "r2scan_gap_at_one_k_point_ev": 2.384, "largest_force_left_ev_angstrom": 0.087, "structure_from_learned_potential": {"lattice_angstrom": [[9.567, 5.524, 0.0], [-9.567, 5.524, 0.0], [0.0, 0.0, 48.53]], "sites_fractional": [["Ga", 0.0017, 0.5022, 0.5757], ["Ga", 0.1692, 0.8393, 0.5766], ["Ga", 0.9999, 0.0008, 0.5759], ["Ga", 0.1663, 0.3375, 0.5772], ["Ga", 0.3345, 0.6677, 0.5772], ["Ga", 0.3341, 0.1681, 0.5767], ["Ga", 0.4992, 0.4998, 0.5785], ["Ga", 0.6749, 0.8417, 0.5795], ["Ga", 0.5033, 0.9977, 0.5804], ["Ga", 0.6654, 0.3341, 0.5801], ["Ga", 0.8371, 0.668, 0.5787], ["Ga", 0.8396, 0.1719, 0.5769], ["N", 0.1688, 0.672, 0.5643], ["N", 0.3408, 0.0046, 0.5651], ["N", 0.1673, 0.1692, 0.5644], ["N", 0.3358, 0.5027, 0.5641], ["N", 0.5044, 0.8331, 0.5656], ["N", 0.5007, 0.3337, 0.5648], ["N", 0.6689, 0.6697, 0.5671], ["N", 0.8359, 0.0027, 0.5637], ["N", 0.6678, 0.1676, 0.5665], ["N", 0.8316, 0.4992, 0.5651], ["N", 0.9997, 0.8341, 0.5638], ["N", 0.0039, 0.339, 0.5633], ["Ga", 0.1672, 0.6675, 0.5243], ["Ga", 0.3352, 0.0009, 0.5248], ["Ga", 0.1668, 0.1673, 0.5243], ["Ga", 0.3339, 0.5004, 0.5245], ["Ga", 0.501, 0.8336, 0.5252], ["Ga", 0.5006, 0.3335, 0.5248], ["Ga", 0.667, 0.6675, 0.5257], ["Ga", 0.8332, 0.9999, 0.5241], ["Ga", 0.6662, 0.1667, 0.5256], ["Ga", 0.8323, 0.4995, 0.5249], ["Ga", 0.9996, 0.8329, 0.5242], ["Ga", 0.0007, 0.3339, 0.5238], ["N", 0.0, 0.5, 0.5114], ["N", 0.1667, 0.8333, 0.5114], ["N", 0.0, 0.0, 0.5114], ["N", 0.1667, 0.3333, 0.5114], ["N", 0.3333, 0.6667, 0.5114], ["N", 0.3333, 0.1667, 0.5114], ["N", 0.5, 0.5, 0.5114], ["N", 0.6667, 0.8333, 0.5114], ["N", 0.5, 0.0, 0.5114], ["N", 0.6667, 0.3333, 0.5114], ["N", 0.8333, 0.6667, 0.5114], ["N", 0.8333, 0.1667, 0.5114], ["Ga", 0.0, 0.5, 0.4711], ["Ga", 0.1667, 0.8333, 0.4711], ["Ga", 0.0, 0.0, 0.4711], ["Ga", 0.1667, 0.3333, 0.4711], ["Ga", 0.3333, 0.6667, 0.4711], ["Ga", 0.3333, 0.1667, 0.4711], ["Ga", 0.5, 0.5, 0.4711], ["Ga", 0.6667, 0.8333, 0.4711], ["Ga", 0.5, 0.0, 0.4711], ["Ga", 0.6667, 0.3333, 0.4711], ["Ga", 0.8333, 0.6667, 0.4711], ["Ga", 0.8333, 0.1667, 0.4711], ["N", 0.1667, 0.6667, 0.4579], ["N", 0.3333, 1.0, 0.4579], ["N", 0.1667, 0.1667, 0.4579], ["N", 0.3333, 0.5, 0.4579], ["N", 0.5, 0.8333, 0.4579], ["N", 0.5, 0.3333, 0.4579], ["N", 0.6667, 0.6667, 0.4579], ["N", 0.8333, 1.0, 0.4579], ["N", 0.6667, 0.1667, 0.4579], ["N", 0.8333, 0.5, 0.4579], ["N", 0.0, 0.8333, 0.4579], ["N", 1.0, 0.3333, 0.4579], ["Ga", 0.1667, 0.6667, 0.4176], ["Ga", 0.3333, 1.0, 0.4176], ["Ga", 0.1667, 0.1667, 0.4176], ["Ga", 0.3333, 0.5, 0.4176], ["Ga", 0.5, 0.8333, 0.4176], ["Ga", 0.5, 0.3333, 0.4176], ["Ga", 0.6667, 0.6667, 0.4176], ["Ga", 0.8333, 1.0, 0.4176], ["Ga", 0.6667, 0.1667, 0.4176], ["Ga", 0.8333, 0.5, 0.4176], ["Ga", 0.0, 0.8333, 0.4176], ["Ga", 1.0, 0.3333, 0.4176], ["N", 0.0, 0.5, 0.4044], ["N", 0.1667, 0.8333, 0.4044], ["N", 0.0, 0.0, 0.4044], ["N", 0.1667, 0.3333, 0.4044], ["N", 0.3333, 0.6667, 0.4044], ["N", 0.3333, 0.1667, 0.4044], ["N", 0.5, 0.5, 0.4044], ["N", 0.6667, 0.8333, 0.4044], ["N", 0.5, 0.0, 0.4044], ["N", 0.6667, 0.3333, 0.4044], ["N", 0.8333, 0.6667, 0.4044], ["N", 0.8333, 0.1667, 0.4044], ["Ga", 0.0, 0.5, 0.3641], ["Ga", 0.1667, 0.8333, 0.3641], ["Ga", 0.0, 0.0, 0.3641], ["Ga", 0.1667, 0.3333, 0.3641], ["Ga", 0.3333, 0.6667, 0.3641], ["Ga", 0.3333, 0.1667, 0.3641], ["Ga", 0.5, 0.5, 0.3641], ["Ga", 0.6667, 0.8333, 0.3641], ["Ga", 0.5, 0.0, 0.3641], ["Ga", 0.6667, 0.3333, 0.3641], ["Ga", 0.8333, 0.6667, 0.3641], ["Ga", 0.8333, 0.1667, 0.3641], ["N", 0.1667, 0.6667, 0.3509], ["N", 0.3333, 1.0, 0.3509], ["N", 0.1667, 0.1667, 0.3509], ["N", 0.3333, 0.5, 0.3509], ["N", 0.5, 0.8333, 0.3509], ["N", 0.5, 0.3333, 0.3509], ["N", 0.6667, 0.6667, 0.3509], ["N", 0.8333, 1.0, 0.3509], ["N", 0.6667, 0.1667, 0.3509], ["N", 0.8333, 0.5, 0.3509], ["N", 0.0, 0.8333, 0.3509], ["N", 1.0, 0.3333, 0.3509], ["H", 0.3333, 1.0, 0.3299], ["H", 0.1667, 0.1667, 0.3299], ["H", 0.3333, 0.5, 0.3299], ["H", 0.5, 0.8333, 0.3299], ["H", 0.6667, 0.6667, 0.3299], ["H", 0.6667, 0.1667, 0.3299], ["H", 0.8333, 0.5, 0.3299], ["H", 0.0, 0.8333, 0.3299], ["H", 1.0, 0.3333, 0.3299], ["Ga", 0.0009, 0.5029, 0.0023], ["Ga", 0.1574, 0.827, 0.996], ["Ga", 0.997, 0.9996, 0.9998], ["Ga", 0.1679, 0.3339, 0.0009], ["Ga", 0.3303, 0.6626, 0.9986], ["Ga", 0.3341, 0.1646, 0.005], ["Ga", 0.5007, 0.495, 0.9976], ["Ga", 0.6673, 0.8298, 0.9994], ["Ga", 0.5088, 0.9987, 0.9971], ["Ga", 0.6695, 0.3346, 0.007], ["Ga", 0.8322, 0.6657, 0.9996], ["Ga", 0.8402, 0.172, 0.0006], ["N", 0.1685, 0.6711, 0.0132], ["N", 0.3351, 0.9954, 0.0096], ["N", 0.1684, 0.1656, 0.0132], ["N", 0.3376, 0.4992, 0.0126], ["N", 0.4994, 0.8309, 0.0119], ["N", 0.5002, 0.3301, 0.0146], ["N", 0.663, 0.6597, 0.0129], ["N", 0.8302, 0.0017, 0.0136], ["N", 0.669, 0.1666, 0.0132], ["N", 0.8331, 0.5004, 0.015], ["N", 0.9981, 0.8339, 0.0131], ["N", 0.0021, 0.3347, 0.0148], ["Ga", 0.168, 0.6683, 0.0531], ["Ga", 0.3332, 0.9968, 0.0526], ["Ga", 0.1653, 0.1663, 0.0539], ["Ga", 0.3347, 0.5008, 0.0528], ["Ga", 0.5, 0.8324, 0.0525], ["Ga", 0.4997, 0.3345, 0.055], ["Ga", 0.6661, 0.6655, 0.0529], ["Ga", 0.8325, 0.9997, 0.0534], ["Ga", 0.667, 0.1648, 0.054], ["Ga", 0.8349, 0.502, 0.0548], ["Ga", 0.0001, 0.8334, 0.0529], ["Ga", 0.0001, 0.3334, 0.0542], ["N", 0.0, 0.5, 0.0667], ["N", 0.1667, 0.8333, 0.0667], ["N", 0.0, 0.0, 0.0667], ["N", 0.1667, 0.3333, 0.0667], ["N", 0.3333, 0.6667, 0.0667], ["N", 0.3333, 0.1667, 0.0667], ["N", 0.5, 0.5, 0.0667], ["N", 0.6667, 0.8333, 0.0667], ["N", 0.5, 0.0, 0.0667], ["N", 0.6667, 0.3333, 0.0667], ["N", 0.8333, 0.6667, 0.0667], ["N", 0.8333, 0.1667, 0.0667], ["Ga", 0.0, 0.5, 0.107], ["Ga", 0.1667, 0.8333, 0.107], ["Ga", 0.0, 0.0, 0.107], ["Ga", 0.1667, 0.3333, 0.107], ["Ga", 0.3333, 0.6667, 0.107], ["Ga", 0.3333, 0.1667, 0.107], ["Ga", 0.5, 0.5, 0.107], ["Ga", 0.6667, 0.8333, 0.107], ["Ga", 0.5, 0.0, 0.107], ["Ga", 0.6667, 0.3333, 0.107], ["Ga", 0.8333, 0.6667, 0.107], ["Ga", 0.8333, 0.1667, 0.107], ["N", 0.1667, 0.6667, 0.1202], ["N", 0.3333, 1.0, 0.1202], ["N", 0.1667, 0.1667, 0.1202], ["N", 0.3333, 0.5, 0.1202], ["N", 0.5, 0.8333, 0.1202], ["N", 0.5, 0.3333, 0.1202], ["N", 0.6667, 0.6667, 0.1202], ["N", 0.8333, 1.0, 0.1202], ["N", 0.6667, 0.1667, 0.1202], ["N", 0.8333, 0.5, 0.1202], ["N", 0.0, 0.8333, 0.1202], ["N", 1.0, 0.3333, 0.1202], ["Ga", 0.1667, 0.6667, 0.1605], ["Ga", 0.3333, 1.0, 0.1605], ["Ga", 0.1667, 0.1667, 0.1605], ["Ga", 0.3333, 0.5, 0.1605], ["Ga", 0.5, 0.8333, 0.1605], ["Ga", 0.5, 0.3333, 0.1605], ["Ga", 0.6667, 0.6667, 0.1605], ["Ga", 0.8333, 1.0, 0.1605], ["Ga", 0.6667, 0.1667, 0.1605], ["Ga", 0.8333, 0.5, 0.1605], ["Ga", 0.0, 0.8333, 0.1605], ["Ga", 1.0, 0.3333, 0.1605], ["N", 0.0, 0.5, 0.1737], ["N", 0.1667, 0.8333, 0.1737], ["N", 0.0, 0.0, 0.1737], ["N", 0.1667, 0.3333, 0.1737], ["N", 0.3333, 0.6667, 0.1737], ["N", 0.3333, 0.1667, 0.1737], ["N", 0.5, 0.5, 0.1737], ["N", 0.6667, 0.8333, 0.1737], ["N", 0.5, 0.0, 0.1737], ["N", 0.6667, 0.3333, 0.1737], ["N", 0.8333, 0.6667, 0.1737], ["N", 0.8333, 0.1667, 0.1737], ["Ga", 0.0, 0.5, 0.2141], ["Ga", 0.1667, 0.8333, 0.2141], ["Ga", 0.0, 0.0, 0.2141], ["Ga", 0.1667, 0.3333, 0.2141], ["Ga", 0.3333, 0.6667, 0.2141], ["Ga", 0.3333, 0.1667, 0.2141], ["Ga", 0.5, 0.5, 0.2141], ["Ga", 0.6667, 0.8333, 0.2141], ["Ga", 0.5, 0.0, 0.2141], ["Ga", 0.6667, 0.3333, 0.2141], ["Ga", 0.8333, 0.6667, 0.2141], ["Ga", 0.8333, 0.1667, 0.2141], ["N", 0.1667, 0.6667, 0.2273], ["N", 0.3333, 1.0, 0.2273], ["N", 0.1667, 0.1667, 0.2273], ["N", 0.3333, 0.5, 0.2273], ["N", 0.5, 0.8333, 0.2273], ["N", 0.5, 0.3333, 0.2273], ["N", 0.6667, 0.6667, 0.2273], ["N", 0.8333, 1.0, 0.2273], ["N", 0.6667, 0.1667, 0.2273], ["N", 0.8333, 0.5, 0.2273], ["N", 0.0, 0.8333, 0.2273], ["N", 1.0, 0.3333, 0.2273], ["H", 0.3333, 1.0, 0.2483], ["H", 0.1667, 0.1667, 0.2483], ["H", 0.3333, 0.5, 0.2483], ["H", 0.5, 0.8333, 0.2483], ["H", 0.6667, 0.6667, 0.2483], ["H", 0.6667, 0.1667, 0.2483], ["H", 0.8333, 0.5, 0.2483], ["H", 0.0, 0.8333, 0.2483], ["H", 1.0, 0.3333, 0.2483], ["Ge", 0.4946, 0.787, 0.8862], ["O", 0.1254, 0.7698, 0.7041], ["Ge", 0.7086, 0.1034, 0.9393], ["O", 0.6022, 0.5642, 0.8561], ["O", 0.2801, 0.3063, 0.6638], ["O", 0.7268, 0.0497, 0.656], ["Ge", 0.5482, 0.4882, 0.7007], ["Ge", 0.2287, 0.9285, 0.8404], ["O", 0.918, 0.3348, 0.8143], ["O", 0.9952, 0.5001, 0.9651], ["O", 0.2245, 0.7488, 0.7643], ["O", 0.9377, 0.2581, 0.7536], ["O", 0.8581, 0.7258, 0.8724], ["O", 0.1473, 0.335, 0.9641], ["O", 0.831, 0.6289, 0.9636], ["Ge", 0.0125, 0.1869, 0.7757], ["O", 0.1491, 0.8109, 0.869], ["O", 0.5609, 0.7712, 0.7581], ["Ta", 0.1704, 0.5657, 0.6417], ["O", 0.443, 0.7944, 0.7956], ["O", 0.5654, 0.0248, 0.9609], ["Ge", 0.1079, 0.2629, 0.673], ["O", 0.6855, 0.8058, 0.8166], ["O", 0.3939, 0.5456, 0.8139], ["O", 0.9405, 0.5326, 0.8552], ["O", 0.6877, 0.8135, 0.9629], ["O", 0.0477, 0.499, 0.7186], ["Ge", 0.4685, 0.1702, 0.7285], ["Ta", 0.6872, 0.9117, 0.7907], ["Ge", 0.9982, 0.5139, 0.8228], ["O", 0.5122, 0.1951, 0.8706], ["Ge", 0.1887, 0.6579, 0.7087], ["O", 0.4147, 0.3584, 0.779], ["O", 0.0042, 0.5055, 0.6142], ["Ta", 0.3661, 0.2378, 0.8718], ["Ge", 0.9724, 0.3147, 0.7195], ["O", 0.7141, 0.9029, 0.617], ["O", 0.181, 0.9957, 0.6642], ["Ge", 0.9852, 0.6782, 0.8773], ["O", 0.7584, 0.2002, 0.8573], ["O", 0.9881, 0.098, 0.6606], ["O", 0.8304, 0.4751, 0.661], ["O", 0.5802, 0.1058, 0.7206], ["Ge", 0.473, 0.738, 0.6878], ["Ta", 0.4604, 0.2348, 0.7992], ["O", 0.4918, 0.965, 0.6174], ["O", 0.6533, 0.0528, 0.8061], ["O", 0.6488, 0.5259, 0.9121], ["O", 0.2973, 0.0583, 0.7177], ["O", 0.9996, 0.9972, 0.6151], ["O", 0.9848, 0.6374, 0.9125], ["O", 0.8575, 0.6712, 0.6165], ["O", 0.2962, 0.1679, 0.6166], ["O", 0.6426, 0.8447, 0.7039], ["Ge", 0.8671, 0.0569, 0.6334], ["O", 0.3679, 0.8898, 0.8398], ["O", 0.4281, 0.3274, 0.8336], ["O", 0.8535, 0.2241, 0.9615], ["O", 0.8994, 0.194, 0.6121], ["Ge", 0.151, 0.9985, 0.6297], ["O", 0.4093, 0.5355, 0.9205], ["O", 0.4716, 0.1633, 0.7642], ["Ge", 0.5674, 0.9066, 0.6414], ["O", 0.1825, 0.5952, 0.8216], ["Ge", 0.3508, 0.7345, 0.8276], ["Ge", 0.6267, 0.1402, 0.8816], ["O", 0.1711, 0.8727, 0.6134], ["O", 0.6428, 0.2929, 0.812], ["O", 0.0149, 0.8044, 0.7589], ["Ge", 0.6916, 0.6522, 0.8859], ["O", 0.5054, 0.339, 0.7198], ["O", 0.4797, 0.4673, 0.6157], ["O", 0.0771, 0.3938, 0.6604], ["O", 0.4864, 0.4109, 0.9639], ["O", 0.6396, 0.7729, 0.8952], ["O", 0.8105, 0.8812, 0.7524], ["O", 0.9003, 0.8277, 0.9238], ["O", 0.2758, 0.6508, 0.6772], ["O", 0.5506, 0.9621, 0.8847], ["O", 0.1893, 0.3602, 0.615], ["O", 0.3596, 0.7357, 0.7238], ["O", 0.124, 0.8262, 0.9592], ["Ge", 0.6509, 0.1054, 0.6875], ["O", 0.1024, 0.831, 0.8149], ["Ge", 0.9907, 0.9352, 0.7461], ["O", 0.0919, 0.1038, 0.7583], ["O", 0.9609, 0.577, 0.7926], ["Ge", 0.8381, 0.917, 0.9435], ["Ge", 0.4835, 0.4345, 0.9284], ["O", 0.3146, 0.6578, 0.9618], ["Ge", 0.3665, 0.7133, 0.7622], ["O", 0.3896, 0.2725, 0.9109], ["Ge", 0.7423, 0.2164, 0.822], ["Ge", 0.0287, 0.378, 0.9504], ["Ge", 0.9669, 0.7276, 0.9406], ["Ge", 0.1602, 0.9389, 0.6981], ["O", 0.0899, 0.6757, 0.652], ["O", 0.2951, 0.531, 0.7611], ["O", 0.0087, 0.935, 0.7103], ["O", 0.8315, 0.2239, 0.6973], ["Ge", 0.29, 0.5878, 0.9291], ["O", 0.6528, 0.3398, 0.6173], ["O", 0.345, 0.7271, 0.9061], ["O", 0.498, 0.9258, 0.6769], ["O", 0.6866, 0.6189, 0.7221], ["O", 0.2216, 0.0663, 0.8613], ["O", 0.5172, 0.7353, 0.6522], ["O", 0.1165, 0.4569, 0.9198], ["Ge", 0.3248, 0.3403, 0.6291], ["Ge", 0.0881, 0.7476, 0.7836], ["O", 0.7894, 0.0206, 0.9237], ["O", 0.1442, 0.305, 0.7971], ["Ge", 0.6544, 0.3604, 0.6527], ["O", 0.3298, 0.0707, 0.814], ["O", 0.6908, 0.2078, 0.9145], ["Ge", 0.3108, 0.4294, 0.7866], ["O", 0.3024, 0.6508, 0.6146], ["O", 0.3141, 0.3852, 0.87], ["O", 0.433, 0.6889, 0.8545], ["O", 0.8811, 0.0532, 0.7943], ["O", 0.1016, 0.2754, 0.7084], ["Ge", 0.6689, 0.7614, 0.7314], ["O", 0.5756, 0.4528, 0.6666], ["Ge", 0.9271, 0.5891, 0.6349], ["O", 0.4432, 0.5662, 0.6999], ["O", 0.9824, 0.0274, 0.9638], ["O", 0.5872, 0.2014, 0.6692], ["Ge", 0.4326, 0.4958, 0.8451]]}, "structure_after_r2scan": {"lattice_angstrom": [[9.567, 5.524, 0.0], [-9.567, 5.524, 0.0], [0.0, 0.0, 48.53]], "sites_fractional": [["Ga", 0.9993, 0.5014, 0.576], ["Ga", 0.1674, 0.8385, 0.5769], ["Ga", 0.9987, 0.0, 0.5764], ["Ga", 0.1651, 0.3355, 0.5768], ["Ga", 0.3316, 0.6664, 0.5775], ["Ga", 0.3329, 0.1668, 0.5771], ["Ga", 0.4973, 0.4993, 0.5787], ["Ga", 0.6732, 0.8414, 0.5796], ["Ga", 0.5016, 0.9971, 0.5804], ["Ga", 0.6635, 0.3335, 0.58], ["Ga", 0.8348, 0.6676, 0.5785], ["Ga", 0.8381, 0.1716, 0.5772], ["N", 0.1665, 0.6711, 0.5645], ["N", 0.3392, 0.0038, 0.5652], ["N", 0.1664, 0.1672, 0.5644], ["N", 0.334, 0.5023, 0.5642], ["N", 0.5022, 0.8319, 0.5658], ["N", 0.4988, 0.3331, 0.565], ["N", 0.6666, 0.6692, 0.5671], ["N", 0.8351, 0.0026, 0.5639], ["N", 0.6664, 0.1674, 0.5665], ["N", 0.8299, 0.4987, 0.5651], ["N", 0.9982, 0.8336, 0.5639], ["N", 0.0026, 0.3385, 0.5635], ["Ga", 0.1669, 0.6674, 0.5244], ["Ga", 0.335, 0.0009, 0.5249], ["Ga", 0.1667, 0.1669, 0.5243], ["Ga", 0.3338, 0.5005, 0.5245], ["Ga", 0.5007, 0.8334, 0.5253], ["Ga", 0.5002, 0.3334, 0.5249], ["Ga", 0.6666, 0.6674, 0.5257], ["Ga", 0.8333, 1.0, 0.5243], ["Ga", 0.666, 0.1668, 0.5256], ["Ga", 0.8322, 0.4995, 0.5249], ["Ga", 0.9995, 0.833, 0.5243], ["Ga", 0.0005, 0.3339, 0.5239], ["N", 0.0, 0.5, 0.5114], ["N", 0.1667, 0.8333, 0.5114], ["N", 0.0, 0.0, 0.5114], ["N", 0.1667, 0.3333, 0.5114], ["N", 0.3333, 0.6667, 0.5114], ["N", 0.3333, 0.1667, 0.5114], ["N", 0.5, 0.5, 0.5114], ["N", 0.6667, 0.8333, 0.5114], ["N", 0.5, 0.0, 0.5114], ["N", 0.6667, 0.3333, 0.5114], ["N", 0.8333, 0.6667, 0.5114], ["N", 0.8333, 0.1667, 0.5114], ["Ga", 0.0, 0.5, 0.4711], ["Ga", 0.1667, 0.8333, 0.4711], ["Ga", 0.0, 0.0, 0.4711], ["Ga", 0.1667, 0.3333, 0.4711], ["Ga", 0.3333, 0.6667, 0.4711], ["Ga", 0.3333, 0.1667, 0.4711], ["Ga", 0.5, 0.5, 0.4711], ["Ga", 0.6667, 0.8333, 0.4711], ["Ga", 0.5, 0.0, 0.4711], ["Ga", 0.6667, 0.3333, 0.4711], ["Ga", 0.8333, 0.6667, 0.4711], ["Ga", 0.8333, 0.1667, 0.4711], ["N", 0.1667, 0.6667, 0.4579], ["N", 0.3333, 1.0, 0.4579], ["N", 0.1667, 0.1667, 0.4579], ["N", 0.3333, 0.5, 0.4579], ["N", 0.5, 0.8333, 0.4579], ["N", 0.5, 0.3333, 0.4579], ["N", 0.6667, 0.6667, 0.4579], ["N", 0.8333, 1.0, 0.4579], ["N", 0.6667, 0.1667, 0.4579], ["N", 0.8333, 0.5, 0.4579], ["N", 0.0, 0.8333, 0.4579], ["N", 1.0, 0.3333, 0.4579], ["Ga", 0.1667, 0.6667, 0.4176], ["Ga", 0.3333, 1.0, 0.4176], ["Ga", 0.1667, 0.1667, 0.4176], ["Ga", 0.3333, 0.5, 0.4176], ["Ga", 0.5, 0.8333, 0.4176], ["Ga", 0.5, 0.3333, 0.4176], ["Ga", 0.6667, 0.6667, 0.4176], ["Ga", 0.8333, 1.0, 0.4176], ["Ga", 0.6667, 0.1667, 0.4176], ["Ga", 0.8333, 0.5, 0.4176], ["Ga", 0.0, 0.8333, 0.4176], ["Ga", 1.0, 0.3333, 0.4176], ["N", 0.0, 0.5, 0.4044], ["N", 0.1667, 0.8333, 0.4044], ["N", 0.0, 0.0, 0.4044], ["N", 0.1667, 0.3333, 0.4044], ["N", 0.3333, 0.6667, 0.4044], ["N", 0.3333, 0.1667, 0.4044], ["N", 0.5, 0.5, 0.4044], ["N", 0.6667, 0.8333, 0.4044], ["N", 0.5, 0.0, 0.4044], ["N", 0.6667, 0.3333, 0.4044], ["N", 0.8333, 0.6667, 0.4044], ["N", 0.8333, 0.1667, 0.4044], ["Ga", 0.0, 0.5, 0.3641], ["Ga", 0.1667, 0.8333, 0.3641], ["Ga", 0.0, 0.0, 0.3641], ["Ga", 0.1667, 0.3333, 0.3641], ["Ga", 0.3333, 0.6667, 0.3641], ["Ga", 0.3333, 0.1667, 0.3641], ["Ga", 0.5, 0.5, 0.3641], ["Ga", 0.6667, 0.8333, 0.3641], ["Ga", 0.5, 0.0, 0.3641], ["Ga", 0.6667, 0.3333, 0.3641], ["Ga", 0.8333, 0.6667, 0.3641], ["Ga", 0.8333, 0.1667, 0.3641], ["N", 0.1667, 0.6667, 0.3509], ["N", 0.3333, 1.0, 0.3509], ["N", 0.1667, 0.1667, 0.3509], ["N", 0.3333, 0.5, 0.3509], ["N", 0.5, 0.8333, 0.3509], ["N", 0.5, 0.3333, 0.3509], ["N", 0.6667, 0.6667, 0.3509], ["N", 0.8333, 1.0, 0.3509], ["N", 0.6667, 0.1667, 0.3509], ["N", 0.8333, 0.5, 0.3509], ["N", 0.0, 0.8333, 0.3509], ["N", 1.0, 0.3333, 0.3509], ["H", 0.3333, 1.0, 0.3299], ["H", 0.1667, 0.1667, 0.3299], ["H", 0.3333, 0.5, 0.3299], ["H", 0.5, 0.8333, 0.3299], ["H", 0.6667, 0.6667, 0.3299], ["H", 0.6667, 0.1667, 0.3299], ["H", 0.8333, 0.5, 0.3299], ["H", 0.0, 0.8333, 0.3299], ["H", 1.0, 0.3333, 0.3299], ["Ga", 0.9999, 0.5022, 0.002], ["Ga", 0.1569, 0.8266, 0.9962], ["Ga", 0.9965, 0.9996, 1.0], ["Ga", 0.1669, 0.3337, 0.0011], ["Ga", 0.3289, 0.6628, 0.9982], ["Ga", 0.3343, 0.1652, 0.0045], ["Ga", 0.5006, 0.4931, 0.9976], ["Ga", 0.6671, 0.8298, 0.9995], ["Ga", 0.5081, 0.9986, 0.9967], ["Ga", 0.669, 0.3353, 0.006], ["Ga", 0.8317, 0.6655, 0.9998], ["Ga", 0.8384, 0.1707, 0.0007], ["N", 0.1668, 0.6699, 0.0134], ["N", 0.3348, 0.9956, 0.0096], ["N", 0.1682, 0.1657, 0.0132], ["N", 0.3378, 0.4997, 0.0122], ["N", 0.4987, 0.8307, 0.0117], ["N", 0.5, 0.3295, 0.015], ["N", 0.6624, 0.6597, 0.0128], ["N", 0.83, 0.0014, 0.0138], ["N", 0.668, 0.1668, 0.013], ["N", 0.8326, 0.5005, 0.015], ["N", 0.9979, 0.8341, 0.0132], ["N", 0.0007, 0.3339, 0.0148], ["Ga", 0.1675, 0.668, 0.053], ["Ga", 0.3331, 0.9968, 0.0524], ["Ga", 0.1654, 0.1664, 0.0538], ["Ga", 0.3348, 0.5011, 0.0526], ["Ga", 0.4997, 0.8323, 0.0523], ["Ga", 0.4998, 0.3344, 0.055], ["Ga", 0.666, 0.6656, 0.0528], ["Ga", 0.8325, 0.9998, 0.0535], ["Ga", 0.6668, 0.1651, 0.0537], ["Ga", 0.8347, 0.5018, 0.0546], ["Ga", 1.0, 0.8333, 0.0529], ["Ga", 0.9998, 0.3333, 0.0541], ["N", 0.0, 0.5, 0.0667], ["N", 0.1667, 0.8333, 0.0667], ["N", 0.0, 0.0, 0.0667], ["N", 0.1667, 0.3333, 0.0667], ["N", 0.3333, 0.6667, 0.0667], ["N", 0.3333, 0.1667, 0.0667], ["N", 0.5, 0.5, 0.0667], ["N", 0.6667, 0.8333, 0.0667], ["N", 0.5, 0.0, 0.0667], ["N", 0.6667, 0.3333, 0.0667], ["N", 0.8333, 0.6667, 0.0667], ["N", 0.8333, 0.1667, 0.0667], ["Ga", 0.0, 0.5, 0.107], ["Ga", 0.1667, 0.8333, 0.107], ["Ga", 0.0, 0.0, 0.107], ["Ga", 0.1667, 0.3333, 0.107], ["Ga", 0.3333, 0.6667, 0.107], ["Ga", 0.3333, 0.1667, 0.107], ["Ga", 0.5, 0.5, 0.107], ["Ga", 0.6667, 0.8333, 0.107], ["Ga", 0.5, 0.0, 0.107], ["Ga", 0.6667, 0.3333, 0.107], ["Ga", 0.8333, 0.6667, 0.107], ["Ga", 0.8333, 0.1667, 0.107], ["N", 0.1667, 0.6667, 0.1202], ["N", 0.3333, 1.0, 0.1202], ["N", 0.1667, 0.1667, 0.1202], ["N", 0.3333, 0.5, 0.1202], ["N", 0.5, 0.8333, 0.1202], ["N", 0.5, 0.3333, 0.1202], ["N", 0.6667, 0.6667, 0.1202], ["N", 0.8333, 1.0, 0.1202], ["N", 0.6667, 0.1667, 0.1202], ["N", 0.8333, 0.5, 0.1202], ["N", 0.0, 0.8333, 0.1202], ["N", 1.0, 0.3333, 0.1202], ["Ga", 0.1667, 0.6667, 0.1605], ["Ga", 0.3333, 1.0, 0.1605], ["Ga", 0.1667, 0.1667, 0.1605], ["Ga", 0.3333, 0.5, 0.1605], ["Ga", 0.5, 0.8333, 0.1605], ["Ga", 0.5, 0.3333, 0.1605], ["Ga", 0.6667, 0.6667, 0.1605], ["Ga", 0.8333, 1.0, 0.1605], ["Ga", 0.6667, 0.1667, 0.1605], ["Ga", 0.8333, 0.5, 0.1605], ["Ga", 0.0, 0.8333, 0.1605], ["Ga", 1.0, 0.3333, 0.1605], ["N", 0.0, 0.5, 0.1737], ["N", 0.1667, 0.8333, 0.1737], ["N", 0.0, 0.0, 0.1737], ["N", 0.1667, 0.3333, 0.1737], ["N", 0.3333, 0.6667, 0.1737], ["N", 0.3333, 0.1667, 0.1737], ["N", 0.5, 0.5, 0.1737], ["N", 0.6667, 0.8333, 0.1737], ["N", 0.5, 0.0, 0.1737], ["N", 0.6667, 0.3333, 0.1737], ["N", 0.8333, 0.6667, 0.1737], ["N", 0.8333, 0.1667, 0.1737], ["Ga", 0.0, 0.5, 0.2141], ["Ga", 0.1667, 0.8333, 0.2141], ["Ga", 0.0, 0.0, 0.2141], ["Ga", 0.1667, 0.3333, 0.2141], ["Ga", 0.3333, 0.6667, 0.2141], ["Ga", 0.3333, 0.1667, 0.2141], ["Ga", 0.5, 0.5, 0.2141], ["Ga", 0.6667, 0.8333, 0.2141], ["Ga", 0.5, 0.0, 0.2141], ["Ga", 0.6667, 0.3333, 0.2141], ["Ga", 0.8333, 0.6667, 0.2141], ["Ga", 0.8333, 0.1667, 0.2141], ["N", 0.1667, 0.6667, 0.2273], ["N", 0.3333, 1.0, 0.2273], ["N", 0.1667, 0.1667, 0.2273], ["N", 0.3333, 0.5, 0.2273], ["N", 0.5, 0.8333, 0.2273], ["N", 0.5, 0.3333, 0.2273], ["N", 0.6667, 0.6667, 0.2273], ["N", 0.8333, 1.0, 0.2273], ["N", 0.6667, 0.1667, 0.2273], ["N", 0.8333, 0.5, 0.2273], ["N", 0.0, 0.8333, 0.2273], ["N", 1.0, 0.3333, 0.2273], ["H", 0.3333, 1.0, 0.2483], ["H", 0.1667, 0.1667, 0.2483], ["H", 0.3333, 0.5, 0.2483], ["H", 0.5, 0.8333, 0.2483], ["H", 0.6667, 0.6667, 0.2483], ["H", 0.6667, 0.1667, 0.2483], ["H", 0.8333, 0.5, 0.2483], ["H", 0.0, 0.8333, 0.2483], ["H", 1.0, 0.3333, 0.2483], ["Ge", 0.4813, 0.7872, 0.8871], ["O", 0.0982, 0.7537, 0.7041], ["Ge", 0.704, 0.0971, 0.9385], ["O", 0.6034, 0.5824, 0.8523], ["O", 0.2735, 0.3055, 0.6639], ["O", 0.7206, 0.0449, 0.6567], ["Ge", 0.5184, 0.4731, 0.7004], ["Ge", 0.2145, 0.9298, 0.8408], ["O", 0.9056, 0.3306, 0.8165], ["O", 0.981, 0.4886, 0.9651], ["O", 0.1982, 0.7356, 0.7659], ["O", 0.9279, 0.2509, 0.754], ["O", 0.8482, 0.7257, 0.8736], ["O", 0.1448, 0.3366, 0.9645], ["O", 0.8259, 0.6303, 0.9636], ["Ge", 0.9993, 0.1749, 0.7758], ["O", 0.1334, 0.8065, 0.8685], ["O", 0.54, 0.7582, 0.7592], ["Ta", 0.1617, 0.571, 0.6423], ["O", 0.4237, 0.7912, 0.7962], ["O", 0.5614, 0.0258, 0.9603], ["Ge", 0.1019, 0.2645, 0.6728], ["O", 0.6668, 0.8047, 0.8171], ["O", 0.3642, 0.5343, 0.8168], ["O", 0.9228, 0.5232, 0.8575], ["O", 0.6868, 0.821, 0.9629], ["O", 0.0343, 0.4914, 0.719], ["Ge", 0.4457, 0.1611, 0.7285], ["Ta", 0.6732, 0.9047, 0.7898], ["Ge", 0.9815, 0.5096, 0.8249], ["O", 0.5134, 0.2032, 0.8733], ["Ge", 0.1736, 0.653, 0.7099], ["O", 0.4089, 0.3656, 0.7812], ["O", 0.9958, 0.5056, 0.6146], ["Ta", 0.3625, 0.2367, 0.8746], ["Ge", 0.9618, 0.3079, 0.7199], ["O", 0.7096, 0.9014, 0.6172], ["O", 0.1746, 0.9935, 0.6651], ["Ge", 0.9724, 0.6741, 0.8782], ["O", 0.7291, 0.1594, 0.8557], ["O", 0.9828, 0.0987, 0.6608], ["O", 0.8198, 0.4743, 0.6615], ["O", 0.5697, 0.1135, 0.7203], ["Ge", 0.4598, 0.733, 0.687], ["Ta", 0.4495, 0.2339, 0.7995], ["O", 0.4877, 0.9645, 0.6174], ["O", 0.6441, 0.0552, 0.8017], ["O", 0.626, 0.5117, 0.9085], ["O", 0.2778, 0.0255, 0.7207], ["O", 0.9975, 0.9974, 0.6155], ["O", 0.9783, 0.6338, 0.9131], ["O", 0.8506, 0.6718, 0.6163], ["O", 0.2948, 0.1651, 0.6173], ["O", 0.6247, 0.83, 0.7046], ["Ge", 0.8607, 0.0561, 0.6338], ["O", 0.3583, 0.8983, 0.8407], ["O", 0.4189, 0.323, 0.8357], ["O", 0.8496, 0.2134, 0.9615], ["O", 0.8899, 0.1932, 0.6129], ["Ge", 0.1473, 0.9965, 0.6303], ["O", 0.4086, 0.5402, 0.9286], ["O", 0.4595, 0.1665, 0.7642], ["Ge", 0.5623, 0.9062, 0.6415], ["O", 0.1665, 0.6029, 0.8232], ["Ge", 0.3372, 0.7397, 0.8289], ["Ge", 0.6187, 0.1344, 0.8827], ["O", 0.1695, 0.8731, 0.6136], ["O", 0.6293, 0.2872, 0.8136], ["O", 0.9866, 0.7887, 0.76], ["Ge", 0.677, 0.6498, 0.8845], ["O", 0.4482, 0.3132, 0.7173], ["O", 0.4731, 0.466, 0.616], ["O", 0.0733, 0.3966, 0.66], ["O", 0.4957, 0.4056, 0.9646], ["O", 0.6235, 0.7666, 0.8959], ["O", 0.7902, 0.8685, 0.7521], ["O", 0.9006, 0.8288, 0.9241], ["O", 0.2648, 0.656, 0.678], ["O", 0.5302, 0.9609, 0.8934], ["O", 0.1799, 0.3465, 0.6145], ["O", 0.3409, 0.7302, 0.7258], ["O", 0.1199, 0.8233, 0.9597], ["Ge", 0.6401, 0.1033, 0.6877], ["O", 0.0886, 0.838, 0.8149], ["Ge", 0.9707, 0.9223, 0.7461], ["O", 0.0759, 0.0924, 0.7573], ["O", 0.9371, 0.5731, 0.7957], ["Ge", 0.8391, 0.9189, 0.9435], ["Ge", 0.4747, 0.4292, 0.9295], ["O", 0.2933, 0.6602, 0.962], ["Ge", 0.3443, 0.7061, 0.7636], ["O", 0.3717, 0.2629, 0.914], ["Ge", 0.7281, 0.2073, 0.8213], ["Ge", 0.019, 0.3691, 0.9505], ["Ge", 0.9639, 0.7269, 0.941], ["Ge", 0.1419, 0.9262, 0.6986], ["O", 0.0773, 0.6777, 0.6521], ["O", 0.2738, 0.5234, 0.763], ["O", 0.9903, 0.9237, 0.7102], ["O", 0.8204, 0.2163, 0.6979], ["Ge", 0.2773, 0.5815, 0.9303], ["O", 0.6514, 0.3446, 0.6172], ["O", 0.3253, 0.7093, 0.9053], ["O", 0.4911, 0.9242, 0.6773], ["O", 0.6512, 0.5948, 0.7239], ["O", 0.2179, 0.0676, 0.8632], ["O", 0.5065, 0.7329, 0.6518], ["O", 0.1071, 0.4466, 0.9199], ["Ge", 0.3187, 0.3365, 0.6291], ["Ge", 0.066, 0.7405, 0.7852], ["O", 0.7903, 0.0194, 0.9228], ["O", 0.1304, 0.2891, 0.7977], ["Ge", 0.6452, 0.3578, 0.6527], ["O", 0.3142, 0.0732, 0.8142], ["O", 0.7019, 0.2127, 0.914], ["Ge", 0.2937, 0.4244, 0.7883], ["O", 0.2912, 0.6459, 0.6147], ["O", 0.3301, 0.3994, 0.8742], ["O", 0.4292, 0.7044, 0.8545], ["O", 0.8691, 0.0413, 0.7943], ["O", 0.093, 0.273, 0.7083], ["Ge", 0.6445, 0.7446, 0.7324], ["O", 0.5632, 0.4457, 0.6671], ["Ge", 0.9147, 0.5859, 0.635], ["O", 0.419, 0.5564, 0.6979], ["O", 0.9826, 0.028, 0.9641], ["O", 0.5791, 0.196, 0.6677], ["Ge", 0.4285, 0.4893, 0.8452]]}, "definitions": "The barrier for holes is the channel's valence edge less the insulator's, and that for electrons is the insulator's conduction edge less the channel's. By our own rule, the glass's valence edge passes over one filled level for every 20 anions, which in oxides usually puts it 0.2 to 0.7 eV under the highest, and with nitrogen can put it further. Its conduction edge passes over up to as many empty levels that are spread over fewer than ten atoms.", "run_times": ["r²SCAN and HSE06 on the channel's crystal (4 atoms): 11 s on 16 vCPUs (Intel Xeon).", "melt, quench and vibrations of the glass with PET-MAD, 6 runs (113 atoms): 2,566 to 3,112 s each on 4 vCPUs (AMD EPYC).", "r²SCAN relaxation of the glass in the DFT code, 6 runs (113 atoms): 136 to 574 s each on 16 vCPUs (AMD EPYC, Intel Xeon).", "levels of the glass in the DFT code, once with HSE06 and twice with dielectric-dependent PBE0, 6 runs (113 atoms): 417 to 1,131 s each on 16 vCPUs (AMD EPYC, Intel Xeon).", "melt and quench of the insulator on the channel with PET-MAD, 10 runs (296 atoms): 985 to 4,367 s each on 16 vCPUs (AMD EPYC, Intel Xeon).", "r²SCAN relaxation of the stack in the DFT code, 10 runs (386 atoms): 603 to 1,067 s each on 16 vCPUs (Intel Xeon)."]}